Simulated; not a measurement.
{"material": "amorphous La₀.₇Sc₀.₃O₁.₂₉N₀.₁₄ on GaN", "family": "amorphous insulators on GaN and silicon carbide", "design": {"channel": "GaN", "host": "La", "guest": "Sc", "share": 0.3, "nitrogen": 0.1}, "what": "one cell of amorphous La₀.₇Sc₀.₃O₁.₂₉N₀.₁₄", "formula": "La28Sc12N6O51", "method": "Quenched from the melt with the learned potential PET-MAD, which also gave the vibrations, and relaxed with its cell in r²SCAN (our DFT code). The gap with vibrations is from one snapshot, so its difference from the gap at rest is noisy. A gap is at Γ. It passes over one filled level for every 20 anions, and up to as many empty ones that are spread over fewer than ten atoms. The optical permittivity is from r²SCAN in VASP.", "check_against_measurements": {"summary": "Barriers for holes were compared with 18 photoemission values from three groups, mostly of simple oxides on GaN. A change of insulator within one group's values was 0.63 eV off, against 1.03 eV for predicting no change, but among the metal oxides alone it was hardly better than predicting no change. Barriers for electrons failed the same check (1.6 eV off, no better than no change), and oxynitrides, the interface's own dipole and the other properties are unchecked.", "properties": {"barrier for holes": {"bar": "missed, with an error in a change of 0.63 eV, where 0.5 was allowed and predicting no change gives 1.03", "least_change_taken_as_resolved": "0.65 eV"}}, "failed": {"barrier for electrons": "an error in a change of 1.63 eV, against a bar of 0.50 and 1.60 for predicting no change"}}, "known_limit": "Against 12 measured cases on GaN and SiC, ten of this method's conduction edges were within about 0.8 eV, as often high as low. MgO's was about 3 eV too low, and that of an oxide of Al and Ti 1.5 eV too high. So a change in the barrier for electrons between insulators was no better than predicting none.", "caveats": ["By our own rule, a cell is partly crystallised if its cations' strongest Bragg peak is over half a perfect crystal's. Glassy ones have 0.15 to 0.4 of it, and some lie between.", "The hybrid's gaps of these glasses can miss those of real films by about 2 eV either way. Silica's is 9.9 eV against a measured 8.9 (Afanas'ev and Stesmans, 2000), and MgO's barriers on GaN are 2.3 eV for holes and 0.1 for electrons, against a measured 1.2 and 2.8 (Supardan and colleagues, 2019)."], "quench_ps": 13.8, "partly_crystallised": false, "density_g_cm3": 5.49, "optical_permittivity_zz": 4.504, "gap_ev": {"r2scan": 2.963, "hse06": 3.754, "dielectric_dependent_pbe0": 4.274, "dielectric_dependent_pbe0_with_vibrations": 3.893}, "cations": {"La": {"anions_around": 6.321, "median_bond_angstrom": 2.47}, "Sc": {"anions_around": 4.917, "median_bond_angstrom": 2.079}}, "largest_force_left_ev_angstrom": 0.059, "structure_from_learned_potential": {"lattice_angstrom": [[11.708, 0.0, 0.0], [0.0, 11.708, 0.0], [0.0, 0.0, 11.708]], "sites_fractional": [["O", 0.305, 0.3816, 0.1333], ["O", 0.5761, 0.5171, 0.43], ["O", 0.1933, 0.6204, 0.1339], ["O", 0.9664, 0.4648, 0.1746], ["La", 0.982, 0.3192, 0.3221], ["Sc", 0.2494, 0.3119, 0.978], ["O", 0.5294, 0.8839, 0.5316], ["La", 0.3287, 0.6289, 0.9858], ["La", 0.3266, 0.8681, 0.478], ["O", 0.9165, 0.0973, 0.0157], ["O", 0.1685, 0.9092, 0.1636], ["La", 0.5496, 0.9941, 0.3446], ["O", 0.3276, 0.0184, 0.3176], ["O", 0.432, 0.4683, 0.6297], ["O", 0.9385, 0.755, 0.7106], ["La", 0.9693, 0.6031, 0.5331], ["Sc", 0.8205, 0.804, 0.3672], ["O", 0.6305, 0.9128, 0.0554], ["La", 0.8053, 0.0735, 0.4927], ["Sc", 0.5795, 0.7599, 0.1431], ["O", 0.7212, 0.9201, 0.7522], ["O", 0.3004, 0.435, 0.8701], ["La", 0.3327, 0.2026, 0.2417], ["N", 0.6083, 0.4226, 0.1989], ["La", 0.5179, 0.0809, 0.9965], ["La", 0.8682, 0.06, 0.8223], ["Sc", 0.014, 0.7739, 0.8764], ["O", 0.1232, 0.3384, 0.6306], ["La", 0.5634, 0.0436, 0.6685], ["O", 0.762, 0.6898, 0.5038], ["O", 0.8838, 0.4328, 0.4596], ["Sc", 0.6681, 0.2808, 0.8099], ["Sc", 0.661, 0.2625, 0.1635], ["La", 0.2892, 0.8935, 0.8514], ["La", 0.253, 0.4504, 0.5141], ["La", 0.8932, 0.3111, 0.6343], ["Sc", 0.1433, 0.4653, 0.1646], ["N", 0.5038, 0.2435, 0.7402], ["La", 0.4422, 0.4933, 0.2726], ["O", 0.417, 0.6972, 0.7996], ["O", 0.9606, 0.1578, 0.4289], ["Sc", 0.3367, 0.9236, 0.157], ["La", 0.9061, 0.3132, 0.0279], ["La", 0.5871, 0.7993, 0.8683], ["La", 0.0652, 0.9042, 0.6255], ["O", 0.704, 0.3914, 0.6722], ["O", 0.8226, 0.2526, 0.2102], ["O", 0.5832, 0.4431, 0.8788], ["O", 0.6739, 0.6865, 0.7257], ["O", 0.1232, 0.1856, 0.2194], ["O", 0.7814, 0.4672, 0.0106], ["N", 0.7206, 0.7208, 0.2382], ["O", 0.3547, 0.6668, 0.5208], ["O", 0.7354, 0.1515, 0.6972], ["O", 0.6644, 0.2231, 0.9895], ["La", 0.8648, 0.6353, 0.0879], ["La", 0.0886, 0.7489, 0.2546], ["O", 0.1531, 0.4523, 0.3418], ["O", 0.5416, 0.1446, 0.202], ["La", 0.7742, 0.5363, 0.8113], ["O", 0.6045, 0.1362, 0.4845], ["N", 0.0822, 0.9385, 0.8415], ["O", 0.3922, 0.3395, 0.402], ["O", 0.9483, 0.897, 0.2718], ["Sc", 0.4464, 0.4044, 0.7838], ["Sc", 0.6142, 0.5048, 0.0391], ["O", 0.9318, 0.6645, 0.3431], ["O", 0.7408, 0.9687, 0.332], ["O", 0.6738, 0.668, 0.994], ["O", 0.1495, 0.5823, 0.6299], ["O", 0.4638, 0.836, 0.2509], ["O", 0.4779, 0.9709, 0.832], ["O", 0.1866, 0.0456, 0.5289], ["O", 0.1762, 0.6903, 0.8546], ["O", 0.9786, 0.1104, 0.6706], ["O", 0.1732, 0.1922, 0.8854], ["La", 0.1012, 0.0286, 0.3476], ["La", 0.5536, 0.3283, 0.5358], ["O", 0.3846, 0.8185, 0.0195], ["O", 0.8717, 0.8945, 0.5254], ["N", 0.3284, 0.0839, 0.0651], ["La", 0.7467, 0.5365, 0.3358], ["O", 0.9256, 0.8178, 0.0229], ["La", 0.0913, 0.4991, 0.8127], ["La", 0.8197, 0.9573, 0.1335], ["Sc", 0.2829, 0.6819, 0.6853], ["La", 0.1713, 0.1646, 0.688], ["N", 0.2561, 0.8472, 0.6631], ["O", 0.1347, 0.8261, 0.4267], ["O", 0.4842, 0.6063, 0.1102], ["O", 0.1051, 0.3934, 0.0019], ["La", 0.1145, 0.0537, 0.0257], ["O", 0.9304, 0.4929, 0.6939], ["O", 0.859, 0.2924, 0.8351], ["Sc", 0.7867, 0.7979, 0.6466], ["La", 0.5476, 0.6548, 0.5673], ["O", 0.95, 0.6056, 0.9067]]}, "structure_after_r2scan": {"lattice_angstrom": [[11.575, 0.286, 0.089], [0.286, 12.121, -0.588], [0.089, -0.588, 11.526]], "sites_fractional": [["O", 0.2758, 0.4035, 0.1496], ["O", 0.5917, 0.4686, 0.4252], ["O", 0.1721, 0.643, 0.179], ["O", 0.9519, 0.4633, 0.198], ["La", 0.9806, 0.2947, 0.3083], ["Sc", 0.2231, 0.3524, 0.9879], ["O", 0.5201, 0.9339, 0.507], ["La", 0.3009, 0.6345, 0.019], ["La", 0.351, 0.8452, 0.4644], ["O", 0.9099, 0.1111, 0.0185], ["O", 0.1861, 0.9183, 0.16], ["La", 0.5574, 0.0072, 0.3266], ["O", 0.3497, 0.0481, 0.3056], ["O", 0.4056, 0.4634, 0.6231], ["O", 0.955, 0.7662, 0.7174], ["La", 0.9736, 0.5757, 0.5038], ["Sc", 0.7773, 0.7654, 0.3753], ["O", 0.6198, 0.9068, 0.0722], ["La", 0.841, 0.0482, 0.4617], ["Sc", 0.5697, 0.748, 0.1496], ["O", 0.7232, 0.9222, 0.7667], ["O", 0.2946, 0.449, 0.8787], ["La", 0.3513, 0.2156, 0.2139], ["N", 0.5778, 0.4065, 0.179], ["La", 0.5247, 0.0598, 0.9781], ["La", 0.8558, 0.0662, 0.8211], ["Sc", 0.0136, 0.7879, 0.8889], ["O", 0.1153, 0.3264, 0.6722], ["La", 0.5693, 0.0438, 0.6634], ["O", 0.7614, 0.6734, 0.5117], ["O", 0.8781, 0.4172, 0.4498], ["Sc", 0.6595, 0.2846, 0.8002], ["Sc", 0.6574, 0.2604, 0.1254], ["La", 0.2922, 0.8628, 0.8344], ["La", 0.2352, 0.3895, 0.5249], ["La", 0.8986, 0.3103, 0.6256], ["Sc", 0.1215, 0.4942, 0.2031], ["N", 0.4958, 0.2495, 0.7242], ["La", 0.4342, 0.5032, 0.2977], ["O", 0.4371, 0.679, 0.7602], ["O", 0.9853, 0.1893, 0.4602], ["Sc", 0.3508, 0.9284, 0.1481], ["La", 0.9215, 0.3236, 0.0157], ["La", 0.579, 0.7881, 0.8702], ["La", 0.0724, 0.8917, 0.6212], ["O", 0.6792, 0.4057, 0.6627], ["O", 0.807, 0.2817, 0.2022], ["O", 0.5752, 0.4383, 0.884], ["O", 0.6969, 0.6832, 0.7368], ["O", 0.1484, 0.1938, 0.232], ["O", 0.7759, 0.4706, 0.0348], ["N", 0.6961, 0.6703, 0.2414], ["O", 0.4079, 0.6516, 0.4831], ["O", 0.7401, 0.1577, 0.6909], ["O", 0.6671, 0.1998, 0.9505], ["La", 0.8632, 0.6368, 0.1009], ["La", 0.0611, 0.8088, 0.2471], ["O", 0.1205, 0.4554, 0.3746], ["O", 0.5599, 0.1451, 0.1794], ["La", 0.7731, 0.5298, 0.8244], ["O", 0.6501, 0.1325, 0.4614], ["N", 0.0922, 0.9388, 0.8532], ["O", 0.3879, 0.3275, 0.3938], ["O", 0.9622, 0.0061, 0.2775], ["Sc", 0.4381, 0.4104, 0.7791], ["Sc", 0.6, 0.5085, 0.0466], ["O", 0.929, 0.6903, 0.3246], ["O", 0.7465, 0.9227, 0.3166], ["O", 0.6582, 0.663, 0.994], ["O", 0.1631, 0.5602, 0.614], ["O", 0.4555, 0.84, 0.2597], ["O", 0.4704, 0.9562, 0.807], ["O", 0.2264, 0.0498, 0.5672], ["O", 0.1679, 0.7, 0.8825], ["O", 0.9849, 0.092, 0.6761], ["O", 0.128, 0.2245, 0.9369], ["La", 0.153, 0.06, 0.3777], ["La", 0.5562, 0.3065, 0.5218], ["O", 0.3966, 0.8012, 0.0106], ["O", 0.8614, 0.8786, 0.5297], ["N", 0.3381, 0.0672, 0.0497], ["La", 0.746, 0.4787, 0.2957], ["O", 0.9367, 0.8285, 0.0613], ["La", 0.088, 0.5209, 0.8023], ["La", 0.8202, 0.9785, 0.1351], ["Sc", 0.3144, 0.6456, 0.6355], ["La", 0.1639, 0.1536, 0.7285], ["N", 0.2553, 0.8047, 0.6392], ["O", 0.1445, 0.8706, 0.4173], ["O", 0.4655, 0.6072, 0.129], ["O", 0.0883, 0.4514, 0.0104], ["La", 0.1149, 0.0595, 0.0417], ["O", 0.9288, 0.4995, 0.6799], ["O", 0.8483, 0.326, 0.832], ["Sc", 0.7983, 0.7919, 0.6586], ["La", 0.5848, 0.595, 0.586], ["O", 0.9337, 0.6268, 0.9072]]}, "run_times": ["r²SCAN and HSE06 on the channel's crystal in our DFT code (4 atoms): 11 s on 16 vCPUs (Intel Xeon).", "melt, quench and vibrations of the glass with PET-MAD, 6 runs (97 atoms): 1,941 to 2,314 s each on 4 vCPUs (AMD EPYC).", "r²SCAN relaxation of the glass in our DFT code, 6 runs (97 atoms): 365 to 1,195 s each on 16 vCPUs (Intel Xeon).", "levels of the glass in our DFT code, once with HSE06 and twice with dielectric-dependent PBE0, 6 runs (97 atoms): 465 to 896 s each on 16 vCPUs (Intel Xeon).", "melt and quench of the insulator on the channel with PET-MAD, 10 runs (281 atoms): 488 to 1,452 s each on 16 vCPUs (AMD EPYC, Intel Xeon).", "r²SCAN relaxation of the stack in our DFT code, 10 runs (371 atoms): 765 to 2,161 s each on 16 vCPUs (Intel Xeon)."]}